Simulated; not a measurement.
{"fragment": "SiH", "formula": "SiH", "covered_by": "O*, 12 in the cell, or 11.8 a nm²", "face": "Ru(0001)", "about": "Part of a network of reactions for the thermal atomic layer deposition of Ru on itself. The slab was cut from the crystal at rev-vdW-DF2's lattice (a = 2.711, c = 4.276 Å), and is 6.4 Å thick, with its lowest 50% of atoms held. In rev-vdW-DF2's tests of this slab with Cl, CO and an adatom, a finer k-mesh than the energies' moved an energy of adsorption by up to 0.01 eV (0.5%), a wider cell (where the site was the same) by 0.01 eV (0.6%), and more held layers by 0.07 eV (3.3%), where the percentages are of those energies' mean size.", "method": "Plane-wave PAW DFT in our DFT code. rev-vdW-DF2 made the structures and vibrations, from starts that learned potentials proposed, and r²SCAN+rVV10, optB88-vdW and RPBE are single points on those structures. optB88-vdW is close kin to rev-vdW-DF2, so their agreement shows little. RPBE has no dispersion, so it binds large fragments too weakly, to the slab and to each other. A star marks what is adsorbed. Energies are electronic, with no zero-point energy unless they say so. PET-MAD ran with D3 dispersion. The slab is Ru64, with its lowest 32 atoms held, in a cell of 1.02 nm² by 22.5 Å, with a dipole correction. Its k-mesh is 2×2 shifted for structures and 3×3 shifted for energies, which are extrapolated from a Gaussian smearing of 0.2 eV. Each energy had a search for lower electronic states. rev-vdW-DF2's also tested for a magnet, and the other methods have spin only where it found one. In a bond or a structure the slab's atoms are marked (s) and the layer's (l), and z is from the slab's highest atom under the layer alone. Atoms count as bonded within 1.22 times the sum of their covalent radii plus 0.1 Å, and hollows of different stacking aren't told apart. Wavenumbers are with the slab held still, so by the reduced mass the stretch of a bond to one of its atoms is too low, by up to about half where that atom is much the lighter. The layer is held still too, so the stretch of a heavy atom's bond to one of its light atoms can be several times too low. The layer's copies are spectators, and whatever the equation names is added to them. Every structure has that same count, which stay whole on the slab but are arranged anew, and its energy is taken against the layer alone, as its own search arranged it, which needn't be the lowest way. What is added can squeeze the spectators into the rest of a small cell, which can cost more than on a wide face at this coverage. Only a metal atom that is added, bare or in a complex, may bond to spectators, and not if one of its ligands is their like. Any other bond to one counts as another species, and so as another step. Whether such a layer would form, or last at a process's temperature, isn't tested here.", "the_layer_alone_in_rev-vdW-DF2": {"copies_by_their_bonds": {"O to 3 Ru": 12}}, "known_errors": ["Against 9 binding energies of H, O and small molecules on Ru, Rh and Ir, derived from measurements, the mean absolute error was 0.33 eV (29% of the mean size) in rev-vdW-DF2, 0.49 (43%) in r²SCAN+rVV10, 0.33 (29%) in optB88-vdW and 0.29 (25%) in RPBE. In rev-vdW-DF2, all of them were too strong. RPBE's error is mostly that of NH₃ and two alkanes, which it binds too weakly or not at all. In rev-vdW-DF2, 7 differences between them of over 0.2 eV (0.61 on average) were 25% off, and 100% had the right sign. So rev-vdW-DF2 missed our pass mark (0.2 eV and 25%, with differences under 50% off and 85% right in sign). Trends between faces are barely tested. No measured case had a halogen, a precursor or a large ligand, or was on Mo or a compound.", "That check is of clean faces. Among spectators only two values were checked, water's binding among O on Ru and CO's barrier to burning among O on Rh (with 0.44 of a layer, against the measured 0.5), and the mean absolute error was 0.18 eV (20% of the mean size) in rev-vdW-DF2, 0.33 (37%) in r²SCAN+rVV10, 0.18 (21%) in optB88-vdW and 0.27 (30%) in RPBE. These are too few for a pass.", "A lower arrangement may exist. A fragment that is no step's reactant has seldom had such a start.", "Of 161 random states and tops on covered faces, a search twice as long from another seed found one lower by over 0.1 eV for 29 (18%), by 1.12 eV at most, and only a higher one for 25. It found one for 1 of the 2 that had none.", "In 14 random cases with no spin in the narrower cells, VASP's r²SCAN+rVV10 gave the saddles' heights over their two ends within 0.008 eV of this program's on average (1.0% of their mean size), and 0.04 eV at worst."], "search": "The learned potential PET-MAD relaxed 56 starts, and then 32 changes to the lowest. Some were set aside, as it bonded to a spectator (10 starts); it broke up (6 starts). Another learned potential relaxed the lowest again. DFT relaxed 4 of the proposed structures.", "reaction": "SiH4(g) → SiH* + 1.5 H2(g)", "its_energy_eV": {"covered": {"rev-vdW-DF2": -0.65, "r²SCAN+rVV10": -0.76, "optB88-vdW": -0.52, "RPBE": -0.12, "range": "0.64 eV, 125% of their mean size (0.24 eV without RPBE)", "signs": "agree"}, "clean": {"rev-vdW-DF2": -1.64, "r²SCAN+rVV10": -1.77, "optB88-vdW": -1.51, "RPBE": -1.22}}, "rise_from_the_clean_face_eV": {"rev-vdW-DF2": 0.99, "r²SCAN+rVV10": 1.02, "optB88-vdW": 0.99, "RPBE": 1.1, "range": "0.11 eV, 11% of their mean size (0.03 eV without RPBE)", "signs": "agree"}, "in_rev-vdW-DF2": {"bonded": "Si to 3 Ru", "bonded_on_the_clean_face": "Si to 3 Ru", "bonds_to_the_slab_Å": {"Si1–Ru(s)": [2.34, 2.34, 2.34]}, "own_bonds_Å": {"Si1–H2": 1.49}, "bader_charge_e": 0.78, "bader_charges_e": {"Si1": 1.34, "H2": -0.57}, "work_function_eV": {"the_layer_alone": 6.48, "with_it": 5.95}, "wavenumbers_cm-1": "216 220 408 470 477 2152", "to_the_nearest_spectators_Å": ["Si1–O(l) 3.11", "Si1–O(l) 3.14", "Si1–O(l) 3.14"], "structure_Å": "Si1 0.00 0.00 1.74; H2 -0.01 0.00 3.23; Ru(s) 1.32 0.77 -0.04; Ru(s) -0.01 -1.53 -0.04; Ru(s) -1.33 0.77 -0.03; O(l) -2.66 1.54 1.22; O(l) -0.05 -3.10 1.21; O(l) 2.66 1.59 1.21"}, "run_times": ["a search for a fragment's layers with the learned potential PET-MAD (82 atoms): 707 s on 16 vCPUs (AMD EPYC).", "anneals by molecular dynamics, and relaxations with a learned potential, and not DFT (76 atoms): 113 s on one shared H100.", "relaxations with a learned potential, and not DFT, 2 runs (76 to 78 atoms): 1 s each on one shared H100.", "rev-vdW-DF2 relaxation of a slab in our DFT code, 8 runs (76 to 78 atoms): 34 to 136 s each on 16 vCPUs (AMD EPYC, Intel Xeon).", "rev-vdW-DF2 single point on a slab in our DFT code, with a search for lower electronic states, 3 runs (76 to 78 atoms): 17 to 556 s each on 16 vCPUs (AMD EPYC, Intel Xeon).", "a search for a fragment's poses with the learned potential PET-MAD (66 atoms): 82 s on 16 vCPUs (AMD EPYC).", "a search for a fragment's poses among spectators with the learned potential PET-MAD (78 atoms): 114 s on 16 vCPUs (AMD EPYC).", "r²SCAN+rVV10 single point on a slab in our DFT code, with a search for lower electronic states, 2 runs (76 to 78 atoms): 124 to 132 s each on 16 vCPUs (AMD EPYC).", "optB88-vdW single point on a slab in our DFT code, with a search for lower electronic states, 2 runs (76 to 78 atoms): 44 to 58 s each on 16 vCPUs (AMD EPYC).", "RPBE single point on a slab in our DFT code, with a search for lower electronic states, 2 runs (76 to 78 atoms): 33 to 79 s each on 16 vCPUs (AMD EPYC).", "rev-vdW-DF2 force constants of an adsorbate by finite differences in our DFT code (78 atoms): 231 s on 16 vCPUs (AMD EPYC)."]}